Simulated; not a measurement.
{"formula": "Sr11Re4O24", "space_group": "I4_1/a", "property": "relaxed structure and formation energy", "method": {"name": "r²SCAN", "program": "dft", "known_error": "On oxides and halides in our tests, it missed measured formation enthalpies by 0.07 eV per atom and volumes by 1% on average. Its competing phases and elements may have used any of our builds. Put on one zero, their energies agreed within 0.13 meV per atom in nine of ten, but about one magnetic run in fifty ended in another state."}, "notes": ["A learned potential took the relaxation's first steps, and DFT finished it. No distortion of lower symmetry was looked for, except any that an order of spins or orbitals brings, so the crystal may be unstable against one.", "The values with spin–orbit coupling rest on a further run, with no atom moved and the spins started along c. All the others leave it out.", "The hull is built from a list of measured and predicted phases of these elements, in the same method. Most of those were relaxed by a learned potential and then loosely by DFT, which in a few left the potential's cell as it was.", "In our tests the cohesive energies of 22 transition metals missed by 0.4 eV per atom on average, and a compound carries its elements' errors in proportion.", "A label such as Sr1 counts that element's sites, in the structure's order.", "The formation energy is relative to fcc Sr (ferromagnetic in r²SCAN, unlike the real metal; the moments lower that metal by about 8 meV per Sr atom), hcp Re and O₂ molecules.", "Our list of phases has no other structure of this formula, so none was compared.", "The magnetic orders were compared without spin–orbit coupling, which is strong on Re, and can change which is lowest.", "r²SCAN can choose the wrong magnetic order, or give one to a crystal that really has none."], "caution": "Some of these results are doubtful; see the notes after them.", "structure": {"origin_choice": 2, "cell": {"a": 11.651, "c": 16.222}, "sites": [["Sr", "4a", 0, 0.25, 0.125], ["Sr", "8e", 0, 0.25, 0.3638], ["Sr", "16f", 0.0234, 0.0372, 0.7167], ["Sr", "16f", 0.2036, 0.0144, 0.1384], ["Re", "8c", 0, 0, 0], ["Re", "8d", 0, 0, 0.5], ["O", "16f", 0.0123, 0.4713, 0.118], ["O", "16f", 0.079, 0.4233, 0.5844], ["O", "16f", 0.0941, 0.1274, 0.4774], ["O", "16f", 0.1048, 0.4397, 0.4234], ["O", "16f", 0.1109, 0.1144, 0.9948], ["O", "16f", 0.122, 0.3856, 0.9789]], "relaxed_in": "r²SCAN", "before_relaxation": {"source": "a calculated one from the Materials Project", "space_group": "I4_1/a", "origin_choice": 2, "cell": {"a": 11.769, "c": 16.461}, "sites": [["Sr", "4a", 0, 0.25, 0.125], ["Sr", "8e", 0, 0.25, 0.3637], ["Sr", "16f", 0.0225, 0.038, 0.7151], ["Sr", "16f", 0.2047, 0.0135, 0.1376], ["Re", "8c", 0, 0, 0], ["Re", "8d", 0, 0, 0.5], ["O", "16f", 0.0127, 0.471, 0.116], ["O", "16f", 0.0792, 0.4221, 0.5843], ["O", "16f", 0.0953, 0.128, 0.476], ["O", "16f", 0.1053, 0.4399, 0.4233], ["O", "16f", 0.111, 0.118, 0.9942], ["O", "16f", 0.123, 0.3881, 0.979]]}}, "values": {"formation_energy_eV_per_atom": -2.702, "energy_above_hull_meV_per_atom": 0, "cohesive_energy_eV_per_atom": 5.73, "band_gap_eV": 0.06, "gap_is_direct": false, "least_direct_gap_eV": 0.15, "density_g_per_cm3": 6.31, "volume_Å3_per_atom": 14.11, "magnetic_order": "ferromagnetic", "kind_of_order_is_decided_in_this_method": false, "net_moment_μB_per_formula_unit": 2.0, "formation_energy_with_spin_orbit_eV_per_atom": -2.697, "band_gap_with_spin_orbit_eV": 0.06, "dimensions_of_bonding": 3, "is_polar": false, "nearest_neighbours_Å": {"Re–O": 1.86, "Sr–O": 2.37}, "neighbours": {"Sr1": "12 O (4 at 2.58, 4 at 2.94 and 4 at 3.18 Å) [distorted SrO₁₂ cuboctahedron]", "Sr2": "8 O (2 at 2.58, 2 at 2.60 and 4 at 2.70 Å) [2 more O at 3.25 Å]", "Sr3": "8 O at 2.37 to 2.92 Å", "Sr4": "9 O at 2.51 to 2.93 Å", "Re1": "6 O (2 at 1.86, 2 at 1.95 and 2 at 1.98 Å) [ReO₆ octahedron]", "Re2": "6 O at 1.88 Å [ReO₆ octahedron]", "O1 and O4": "1 Re at 1.88 to 1.95 Å and 4 Sr at 2.51 to 2.92 Å", "O2 and O3": "1 Re at 1.88 Å and 3 Sr at 2.37 to 2.63 Å", "O5": "1 Re at 1.86 Å and 5 Sr at 2.48 to 2.94 Å", "O6": "1 Re at 1.98 Å and 5 Sr (4 at 2.60 to 2.68 and 1 at 3.18 Å)"}, "shortest_distances_of_other_pairs_Å": {"Sr–Re": 3.27, "Sr–Sr": 3.48}, "lowest_mixture_of_other_formulas": [{"formula": "Sr5Re2O12", "space_group": "R-3c", "share_of_atoms": 0.905, "formation_energy_eV_per_atom": -2.682, "structure_is_from": "the Materials Project"}, {"formula": "SrO", "space_group": "Fm-3m", "share_of_atoms": 0.088, "formation_energy_eV_per_atom": -2.976, "structure_is_from": "the Materials Project"}, {"formula": "Re", "share_of_atoms": 0.007}], "energy_above_that_mixture_meV_per_atom": -14}, "notes_on_the_results": {"notes": ["Through its 8 to 12 O, each Sr shares faces with 3 to 10 Sr and 0 to 4 Re, edges with 0 to 6 Sr and 0 to 4 Re, and corners with 4 to 8 Sr and 0 to 4 Re. Through its 6 O, Re1 shares faces with 6 Sr, edges with 2 Sr, and corners with 6 Sr. Through its 6 O, Re2 shares edges with 8 Sr, and corners with 4 Sr.", "The relaxed crystal is itself among the listed phases, one from the Materials Project, and the Materials Project or the COD lists a sample in its space group.", "The magnetic order is undecided, since the lowest states are too close to rank with confidence.", "The band gap is indirect, from a point near k = (0.26, 0.17, 0.93) to Γ. Both edges of the gap belong to the majority spin. The least direct gap within one spin lies at Γ. Here k is in the reciprocal axes of the conventional cell.", "Spin–orbit coupling changes the gap by at most a third, and on average narrows the direct gaps by under a third of the least one, so the bands are taken not to be inverted by it. Its band edges weren't searched for again with spin–orbit coupling, so its gap with that may be too wide.", "Without a U, the gap in r²SCAN of a compound with moments on an open d shell can be several times too narrow."]}, "run_times": {"relaxation_and_ground_state": ["The learned potential PET-MAD, first guess at the structure, which DFT may not use (78 atoms): 22 s on 4 vCPUs (Intel Xeon).", "r²SCAN single point, 14 runs: from 19 s (78 atoms, 3×3×3 k-mesh, light settings) to 20 min (156 atoms, 54 k-points, spin-polarised) on 16 vCPUs (Intel Xeon), summing to 55 min.", "r²SCAN relaxation (78 atoms, 4×4×4 k-mesh, spin-polarised, 11 steps): 4.8 min on 16 vCPUs (Intel Xeon).", "r²SCAN single point with band energies, 3 runs (78 atoms, spin-polarised): from 58 s (3×3×3 k-mesh, bands at 12 k-points) to 4.1 min (108 k-points, bands at 45 k-points) on 16 vCPUs (Intel Xeon), summing to 7.4 min.", "r²SCAN+SOC single point with band energies (78 atoms, 3×3×3 k-mesh, bands at 12 k-points): 6.5 min on 16 vCPUs (Intel Xeon).", "Together these used 20 vCPU-hours."]}}